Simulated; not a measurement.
{"formula": "SnVO2", "space_group": "R-3m", "property": "magnetic ground state among collinear orders", "method": {"name": "r²SCAN", "program": "dft", "known_error": "On oxides and halides that come out as metals without a U in our tests, it told rightly whether a magnet has a net moment or is an antiferromagnet in 25 of 44, and gave moments to 32 of 38 that have no magnetic order. Its competing phases and elements may have used one too. Put on one zero, their energies agreed within 0.13 meV per atom in nine of ten, but about one magnetic run in fifty ended in another state."}, "notes": ["The moments are spins alone, and a site's is that within a sphere whose radius is about 0.4 of its atom's shortest bond.", "The values with spin–orbit coupling rest on a further run, with no atom moved and the spins started along c. All the others leave it out.", "Without a U, r²SCAN can turn an insulating oxide or halide with moments into a metal.", "r²SCAN can give a metal moments that are too large, or that the real one lacks, and can choose the wrong order."], "caution": "Some of these results are doubtful; see the notes after them.", "values": {"magnetic_order": "antiferromagnetic", "kind_of_order_is_decided_in_this_method": false, "net_moment_μB_per_formula_unit": 0.0, "site_moments_μB": {"V": [1.5, -1.5]}, "with_spin_orbit": {"sizes_of_spin_moments_μB": {"V": 1.5}}, "without_it_on_the_same_k_points": {"sizes_of_spin_moments_μB": {"V": 1.5}}, "list_of_orders_from_another_structure_or_filling": [{"order": "the ground state's order (spins opposed in 2/3 of the V–V pairs at 3.07 Å, 2/3 at 5.31 Å and 2/3 at 6.87 Å)", "energy_meV_per_magnetic_atom": -29}, {"order": "spins opposed in 2/3 of the V–V pairs at 3.07 Å, 2/3 at 5.31 Å and half at 6.87 Å", "energy_meV_per_magnetic_atom": -29}, {"order": "spins opposed in 2/3 of the V–V pairs at 3.07 Å, 2/3 at 5.31 Å and 1/3 at 6.87 Å", "energy_meV_per_magnetic_atom": -28}, {"order": "spins opposed in 2/3 of the V–V pairs at 3.07 Å, 1/3 at 5.31 Å and 1/3 at 6.87 Å", "energy_meV_per_magnetic_atom": -3.6}, {"order": "parallel spins", "energy_meV_per_magnetic_atom": 0}]}, "structure": {"cell": {"a": 3.074, "c": 19.841}, "sites": [["Sn", "3a", 0, 0, 0], ["V", "3b", 0, 0, 0.5], ["O", "6c", 0, 0, 0.1157]], "relaxed_in": "r²SCAN", "starting_structure": "a calculated one from the Alexandria database"}, "ground_state": {"method": "r²SCAN", "program": "dft", "energy_above_hull_meV_per_atom": 133}, "notes_on_the_results": {"notes": ["By their coarse meshes of k-points, the list's energies can be several meV off.", "The magnetic order is undecided, since the lowest states are too close to rank with confidence. One of them has a net moment of 1.9 μB per formula unit, and the values are for another. Spins are opposed in 2/3 of the V–V pairs at 3.07 Å. The spins form alternating (012) layers, 2.6 Å apart.", "This is the lowest state found from eight collinear starts. The list's distances and energies, per V, are from rougher runs with fewer k-points, on the structure to which parallel spins first relaxed. With the two compared states relaxed and with the full k-points, this state lies 2.3 meV per V below parallel spins. The list leaves out further states, from −2.6 up.", "Parallel spins gain 34 meV per V by a distortion that changes the crystal's symmetry, to which an opposed order led, and the comparison allows for that.", "In its magnetic order, a distortion strains the crystal by up to 2.0% and shifts atoms by up to 0.02 Å, which is averaged out in the structure that is given. Before that averaging, V has 6 O (4 at 2.02 and 2 at 2.10 Å).", "The list is from before parallel spins gained 34 meV per V, so its differences hold much of that gain, and aren't couplings of the spins."]}}